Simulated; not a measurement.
{"material": "amorphous SiO₂/largely crystalline HfO₂ with an oxide layer of 50% Bi and 50% Ge", "family": "dipole layers between amorphous silica and largely crystalline hafnia", "design": {"dopant": "Ge", "codopant": "Bi", "share": 50}, "added_cations_1e14_per_cm2": {"Bi": 3.63, "Ge": 3.63}, "method": "Learned potentials made this structure. NEP89 quenched the two films, and PET-MAD relaxed them, and then, with every mass set to 25 u, melted the middle of the stack at 5000 K, held it at 3200 K for 4.5 ps, cooled it to 1400 K in 9 ps and then to 100 K, and relaxed it. r²SCAN at 500 eV (PAW, Γ point, dipole correction) then relaxed it for up to 12 steps, towards 0.12 eV/Å. Atoms tagged 0 stayed where the potentials put them, and those tagged 2 moved as one body. The undoped stacks' and crystalline oxides' values were calculated beforehand in the DFT code, with the same PAW files. A threshold shift is the vacuum step of a blank, which is the same stack with a layer of HfO₂, less this stack's.", "check_against_measurements": "This method missed its check: for six elements, differences between mean shifts were 0.32 V off, where 0.25 was allowed and predicting no change gives 0.44. That supports a large change's direction, and not its size. The other quantities are unchecked. No measured shift was compared for Bi. No measured shift was compared for Ge.", "limits": "There is no silicon channel, gate metal or fixed charge, and the layer was put at the interface by hand. The potentials have no explicit long-range electrostatics. PET-MAD's energies favour large dipoles more than r²SCAN's do, so it probably exaggerates differences between layers. The slab's free faces can set its gap. The melt's height is fixed by an assumed volume for each oxide, which the added thickness mostly repeats.", "note": "This is one small glass. Its step scatters from glass to glass by 0.6 to 1.2 V, depending on the layer, so only the mean of many is a prediction. A state's shares are as the DFT code divides it among the atoms, and another division would give other shares.", "zero_of_the_shifts": "The blank only adds HfO₂ to HfO₂, which should shift nothing, yet its vacuum step lies 0.26 ± 0.05 V from that of the stack with no layer, for an unknown cause. So the zero of these shifts is unsure by about that much, and those from the blank were mostly more negative than the measured ones.", "threshold_shift_of_all_cells_V": {"mean": -0.493, "standard_error": 0.067, "cells": 128, "mean_from_the_stack_with_no_layer": -0.228}, "r2SCAN": {"vacuum_step_hafnia_less_silica_eV": -1.564, "slab_gap_eV": 3.553, "highest_filled_state_shares": {"O": 0.88, "Si": 0.01, "Hf": 0.02, "Ge": 0.0, "Bi": 0.08}, "lowest_empty_state_shares": {"O": 0.41, "Si": 0.0, "Hf": 0.08, "Ge": 0.0, "Bi": 0.5}, "threshold_shift_V": 0.79, "largest_force_left_eV_per_angstrom": 0.069, "dopants": {"Bi": {"effective_coordination_number": 3.38, "oxygen_bond_angstrom": 2.193, "share_of_its_oxygens_on_Si": 0.18, "share_of_its_oxygens_on_Hf": 0.64}, "Ge": {"effective_coordination_number": 4.2, "oxygen_bond_angstrom": 1.765, "share_of_its_oxygens_on_Si": 0.31, "share_of_its_oxygens_on_Hf": 0.56}}, "Si_O_Si_bridges": 43, "oxygens_on_one_Si": 10, "O_O_bonds": 0}, "structure_from_the_learned_potentials": {"cell_angstrom": [10.5, 10.5, 29.0], "elements": "O O O O O O Si O O O O Si O Si O O O O O O Si Si O O O Si O O Si Si O O Si O O O Si Si O O O Si O Si O Si O O O O O Si Si Si O O Si Si O Si O Si O Si O O O Si O O O Si O O O Hf O O O Hf Hf Hf O O O Hf Hf O O O O O O O O O O O Hf O O Hf O Hf O Hf O O Hf Hf O O Hf O O Hf Hf Hf O O O O O Hf Hf Hf O O O O O O Hf O O O Hf Hf O O Hf Hf O O O O O Ge Ge Bi Ge O O O O Bi O O O Bi O O O Ge O Bi", "tags": "1000110101101101010001000110101111010011010010111001100011011011001000101211222212112122121222211111122121122121211221122221211112122112111222121111111111111111111111", "positions_angstrom": [[0.318, 8.92, 14.618], [0.661, 9.747, 7.986], [6.392, 0.08, 5.721], [7.056, 6.276, 7.611], [9.107, 1.22, 11.462], [6.56, 4.48, 9.496], [3.548, 4.322, 8.233], [0.626, 0.891, 13.053], [1.014, 5.761, 5.363], [2.444, 8.703, 10.106], [3.967, 6.991, 11.429], [2.032, 4.522, 5.662], [2.325, 4.862, 11.757], [6.44, 9.676, 9.778], [0.21, 8.219, 5.868], [8.656, 2.258, 9.287], [8.786, 9.761, 6.711], [3.513, 5.42, 9.4], [6.623, 9.384, 8.136], [3.448, 2.837, 8.88], [7.683, 5.137, 8.542], [3.769, 8.598, 11.085], [4.848, 4.446, 7.264], [6.923, 8.059, 5.786], [3.56, 4.6, 5.01], [10.252, 6.158, 9.325], [4.787, 4.376, 11.433], [0.083, 6.417, 7.775], [1.711, 9.906, 9.276], [8.781, 2.547, 7.736], [7.384, 9.127, 11.011], [3.818, 1.648, 15.231], [10.469, 7.732, 11.67], [3.777, 9.492, 12.443], [0.452, 0.403, 5.608], [0.819, 0.146, 10.4], [10.4, 6.648, 6.164], [6.131, 1.59, 6.289], [0.452, 4.877, 10.026], [9.658, 9.05, 12.059], [1.228, 3.154, 5.213], [0.933, 4.125, 11.385], [7.602, 1.926, 6.848], [0.953, 1.858, 6.174], [0.156, 7.528, 10.089], [5.069, 4.354, 5.657], [8.679, 5.921, 9.53], [4.993, 9.085, 10.123], [7.101, 2.914, 11.45], [2.431, 1.623, 6.784], [10.278, 2.245, 7.228], [0.248, 1.185, 11.486], [7.851, 1.759, 10.588], [3.51, 1.493, 7.976], [5.62, 2.829, 5.337], [5.017, 1.381, 7.442], [8.084, 9.17, 12.497], [6.364, 4.32, 11.105], [8.871, 6.285, 5.678], [3.644, 5.46, 11.022], [1.333, 7.685, 12.539], [7.275, 6.494, 6.019], [6.982, 5.546, 11.942], [1.176, 7.644, 14.175], [2.263, 4.556, 7.274], [8.531, 4.134, 7.604], [6.69, 0.776, 10.024], [10.399, 9.663, 6.541], [6.222, 5.468, 5.265], [3.064, 0.186, 8.785], [9.552, 6.495, 12.177], [7.186, 9.444, 6.6], [5.548, 6.239, 14.469], [4.065, 10.147, 23.977], [2.232, 9.432, 18.124], [9.361, 8.062, 19.846], [9.302, 2.5, 21.976], [7.562, 7.707, 23.932], [7.567, 10.15, 23.98], [5.813, 3.748, 23.56], [5.772, 2.541, 19.759], [7.564, 1.09, 22.455], [9.149, 9.869, 18.405], [10.054, 2.101, 18.043], [4.063, 2.454, 23.927], [0.608, 0.201, 18.212], [4.068, 6.334, 22.454], [9.314, 10.47, 22.166], [4.176, 3.768, 20.097], [4.062, 4.898, 23.985], [9.654, 4.423, 19.354], [2.308, 2.494, 21.975], [0.568, 4.894, 23.99], [9.31, 7.748, 21.974], [5.816, 10.471, 22.163], [2.007, 4.212, 18.987], [9.284, 2.15, 15.272], [4.284, 9.44, 16.172], [2.472, 2.499, 19.908], [7.572, 6.562, 20.337], [3.718, 4.487, 16.755], [5.817, 8.999, 23.552], [5.81, 2.498, 21.972], [3.999, 5.206, 18.698], [7.563, 4.899, 23.989], [9.165, 2.583, 19.848], [5.863, 4.073, 18.236], [0.558, 2.452, 23.93], [9.312, 3.749, 23.564], [5.821, 7.951, 19.836], [5.816, 5.218, 22.17], [4.081, 1.24, 20.311], [7.564, 6.338, 22.46], [4.046, 6.583, 20.307], [2.693, 7.731, 14.745], [2.318, 8.996, 23.553], [0.568, 6.332, 22.457], [9.955, 0.303, 14.536], [0.601, 0.384, 16.256], [2.324, 7.743, 21.968], [7.557, 2.456, 23.933], [4.072, 7.705, 23.925], [9.316, 5.222, 22.177], [2.287, 8.04, 19.756], [4.064, 1.085, 22.452], [0.546, 5.554, 18.409], [2.38, 6.655, 18.225], [7.569, 9.062, 20.139], [0.57, 1.538, 20.254], [0.573, 7.702, 23.924], [4.95, 1.696, 17.969], [2.316, 5.216, 22.167], [9.315, 9.001, 23.557], [2.381, 1.484, 18.111], [7.463, 1.619, 18.05], [0.566, 10.143, 23.983], [7.632, 5.264, 18.755], [4.07, 10.346, 18.049], [8.099, 4.034, 17.068], [2.312, 10.468, 22.164], [0.563, 1.084, 22.457], [2.314, 3.748, 23.56], [0.597, 6.641, 20.259], [5.817, 7.747, 21.968], [7.438, 7.954, 13.359], [0.984, 2.56, 11.034], [0.554, 9.17, 19.884], [9.567, 3.136, 16.659], [7.537, 10.456, 18.881], [4.324, 7.142, 15.943], [9.819, 5.468, 13.562], [0.014, 4.092, 12.756], [8.186, 10.336, 13.638], [5.82, 6.556, 18.355], [9.264, 6.743, 18.284], [3.062, 10.206, 14.402], [7.539, 1.163, 20.336], [4.1, 9.054, 19.708], [0.5, 6.228, 14.615], [6.25, 2.701, 16.559], [7.436, 3.736, 20.103], [8.269, 5.35, 14.356], [6.061, 9.624, 18.312], [6.994, 6.293, 13.511], [0.282, 4.408, 16.716], [2.433, 2.879, 16.225]]}, "structure_after_r2SCAN": {"cell_angstrom": [10.5, 10.5, 29.0], "elements": "O O O O O O Si O O O O Si O Si O O O O O O Si Si O O O Si O O Si Si O O Si O O O Si Si O O O Si O Si O Si O O O O O Si Si Si O O Si Si O Si O Si O Si O O O Si O O O Si O O O Hf O O O Hf Hf Hf O O O Hf Hf O O O O O O O O O O O Hf O O Hf O Hf O Hf O O Hf Hf O O Hf O O Hf Hf Hf O O O O O Hf Hf Hf O O O O O O Hf O O O Hf Hf O O Hf Hf O O O O O Ge Ge Bi Ge O O O O Bi O O O Bi O O O Ge O Bi", "tags": "1000110101101101010001000110101111010011010010111001100011011011001000101211222212112122121222211111122121122121211221122221211112122112111222121111111111111111111111", "positions_angstrom": [[-0.037, 8.446, 14.608], [0.661, 9.747, 7.986], [6.392, 0.08, 5.721], [7.056, 6.276, 7.611], [9.167, 1.179, 11.453], [6.556, 4.413, 9.444], [3.548, 4.322, 8.233], [0.721, 0.682, 12.931], [1.014, 5.761, 5.363], [2.466, 8.595, 9.998], [3.948, 6.889, 11.428], [2.032, 4.522, 5.662], [2.293, 4.762, 11.743], [6.446, 9.56, 9.755], [0.21, 8.219, 5.868], [8.632, 2.187, 9.274], [8.786, 9.761, 6.711], [3.497, 5.405, 9.404], [6.623, 9.384, 8.136], [3.448, 2.837, 8.88], [7.683, 5.137, 8.542], [3.785, 8.463, 10.973], [4.848, 4.446, 7.264], [6.923, 8.059, 5.786], [3.56, 4.6, 5.01], [10.246, 6.143, 9.316], [4.768, 4.265, 11.391], [0.083, 6.417, 7.775], [1.739, 9.844, 9.234], [8.781, 2.547, 7.736], [7.392, 8.858, 10.891], [4.01, 1.352, 14.788], [10.417, 7.684, 11.686], [3.879, 9.392, 12.292], [0.452, 0.403, 5.608], [0.822, 0.017, 10.37], [10.4, 6.648, 6.164], [6.131, 1.59, 6.289], [0.472, 4.839, 9.95], [9.576, 8.992, 12.136], [1.228, 3.154, 5.213], [0.917, 4.034, 11.286], [7.602, 1.926, 6.848], [0.953, 1.858, 6.174], [0.108, 7.514, 10.104], [5.069, 4.354, 5.657], [8.677, 5.894, 9.543], [4.999, 8.937, 10.011], [7.083, 2.822, 11.421], [2.431, 1.623, 6.784], [10.278, 2.245, 7.228], [0.304, 1.11, 11.415], [7.876, 1.67, 10.598], [3.51, 1.493, 7.976], [5.62, 2.829, 5.337], [5.017, 1.381, 7.442], [7.929, 8.988, 12.423], [6.344, 4.211, 11.039], [8.871, 6.285, 5.678], [3.624, 5.361, 11.022], [1.29, 7.645, 12.53], [7.275, 6.494, 6.019], [6.982, 5.442, 11.838], [1.067, 7.391, 14.155], [2.263, 4.556, 7.274], [8.531, 4.134, 7.604], [6.731, 0.625, 10.13], [10.399, 9.663, 6.541], [6.222, 5.468, 5.265], [3.064, 0.186, 8.785], [9.518, 6.433, 12.163], [7.186, 9.444, 6.6], [5.437, 6.008, 14.298], [4.101, 9.538, 23.512], [2.271, 8.92, 17.709], [9.385, 7.492, 19.39], [9.337, 1.891, 21.51], [7.597, 7.098, 23.466], [7.603, 9.54, 23.515], [5.848, 3.139, 23.094], [5.826, 1.993, 19.281], [7.6, 0.48, 21.989], [9.174, 9.333, 17.907], [10.035, 1.56, 17.626], [4.098, 1.845, 23.462], [0.621, -0.323, 17.748], [4.103, 5.725, 21.988], [9.35, 9.861, 21.701], [4.202, 3.172, 19.652], [4.098, 4.288, 23.52], [9.699, 3.881, 18.912], [2.343, 1.885, 21.509], [0.603, 4.285, 23.524], [9.345, 7.139, 21.509], [5.852, 9.862, 21.697], [2.027, 3.683, 18.568], [9.159, 1.675, 14.89], [4.37, 9.178, 15.832], [2.483, 1.964, 19.45], [7.614, 6.002, 19.891], [3.726, 3.967, 16.34], [5.853, 8.39, 23.087], [5.846, 1.888, 21.506], [4.03, 4.634, 18.269], [7.598, 4.29, 23.524], [9.198, 2.059, 19.418], [5.872, 3.56, 17.806], [0.593, 1.843, 23.465], [9.347, 3.14, 23.099], [5.865, 7.412, 19.406], [5.852, 4.609, 21.704], [4.097, 0.624, 19.805], [7.6, 5.728, 21.994], [4.08, 5.986, 19.856], [2.56, 7.554, 14.722], [2.354, 8.387, 23.087], [0.604, 5.722, 21.992], [9.88, -0.11, 14.184], [0.646, 0.038, 15.815], [2.359, 7.134, 21.502], [7.593, 1.847, 23.467], [4.107, 7.096, 23.46], [9.351, 4.613, 21.712], [2.295, 7.475, 19.322], [4.1, 0.476, 21.987], [0.566, 5.021, 17.945], [2.389, 6.128, 17.775], [7.625, 8.508, 19.678], [0.605, 0.96, 19.792], [0.608, 7.093, 23.459], [4.931, 1.234, 17.516], [2.352, 4.607, 21.702], [9.351, 8.392, 23.092], [2.392, 0.972, 17.667], [7.419, 1.06, 17.567], [0.601, 9.534, 23.518], [7.642, 4.732, 18.285], [4.062, 9.904, 17.814], [8.108, 3.527, 16.66], [2.348, 9.859, 21.698], [0.599, 0.475, 21.992], [2.349, 3.139, 23.094], [0.624, 6.067, 19.808], [5.853, 7.138, 21.502], [7.317, 7.787, 13.31], [1.048, 2.47, 10.934], [0.565, 8.602, 19.431], [9.551, 2.613, 16.264], [7.572, 9.923, 18.406], [4.274, 6.962, 15.792], [9.752, 5.289, 13.459], [-0.119, 3.945, 12.556], [7.929, 10.205, 13.474], [5.874, 6.052, 17.91], [9.298, 6.197, 17.817], [3.066, 9.972, 14.154], [7.585, 0.602, 19.869], [4.103, 8.463, 19.346], [0.557, 5.875, 14.464], [6.196, 2.16, 16.067], [7.468, 3.181, 19.635], [8.213, 5.201, 14.264], [6.037, 9.123, 17.969], [6.919, 6.118, 13.431], [0.301, 3.846, 16.274], [2.465, 2.434, 15.755]]}, "run_times": ["melt and quench of 2 cells with the learned potential PET-MAD, 64 runs (166 atoms): 2,166 to 7,622 s each on 4 vCPUs (AMD EPYC, Intel Xeon).", "r²SCAN relaxation, 128 runs (166 atoms): 136 to 1,329 s each on 16 vCPUs (AMD EPYC, Intel Xeon).", "HSE06 single point, 4 runs (166 atoms): 404 to 640 s each on 16 vCPUs (AMD EPYC, Intel Xeon)."]}